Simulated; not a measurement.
{"formula": "Y5Sn3", "space_group": "P6_3/mcm", "property": "magnetic moments under pressure", "method": {"name": "r²SCAN, from cells of slightly less and more volume with the shape and atoms relaxed, at 0 K", "program": "dft", "known_error": "In our tests of r²SCAN on three strongly magnetic metals, the net moment's fall with pressure was within 12% of the measured one in two of them, but three times too small in YFe₂, and in 29 crystals whose d ln m/d ln V was 1 or more, another meta-GGA found no magnetic order in half, and typically differed by a factor of two in the rest."}, "notes": ["The values leave out spin–orbit coupling."], "caution": "The crystal's structure or ground state is in some doubt; see the notes after the results.", "values": {"log_moment_slope_with_log_volume": null, "hydrostatic_bulk_modulus_GPa": 64.6}, "structure": {"cell": {"a": 8.956, "c": 6.595}, "sites": [["Y", "4d", "1/3", "2/3", 0], ["Y", "6g", 0.24, 0, 0.25], ["Sn", "6g", 0.6059, 0, 0.25]], "relaxed_in": "r²SCAN", "starting_structure": "a measured one from the Crystallography Open Database"}, "ground_state": {"method": "r²SCAN", "program": "dft", "energy_above_hull_meV_per_atom": 0, "magnetic_order": "ferromagnetic", "kind_of_order_is_decided_in_this_method": false}, "notes_on_the_results": {"notes": ["With 2% less and more volume (steps of 0.02 in ln V), and the shape and atoms relaxed, in the same magnetic order, the pressure changes by +1.34 and −1.24 GPa, which is a bulk modulus of 64.6 GPa. Each 1% of volume changes a by 0.27% and c by 0.45%.", "The moments are lost when squeezed, so no slope is given. From the squeezed cell to the stretched one, the integral of the spin density's size is 0.023, 0.058 and 0.077 μB per atom.", "The remaining notes are on the crystal's structure and ground state.", "The magnetic order is undecided, since the lowest states are too close to rank with confidence. DFT often gives a metal weak moments that the real one lacks, so this one's may not be real."]}, "run_times": {"this_property": ["r²SCAN relaxation in a fixed cell, 6 runs (16 atoms, 288 k-points, spin-polarised): from 47 s (1 step) to 92 s (3 steps) on 16 vCPUs (AMD EPYC), summing to 7.2 min."]}}